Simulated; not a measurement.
{"formula": "Na6Pb3P4S16", "space_group": "R3m", "property": "large polarons", "method": {"name": "r²SCAN, by Fröhlich's model and Feynman's solution of it, from the band masses, the Born charges and the vibrations at Γ", "program": "dft", "known_error": "In our tests on six simple semiconductors and halides, the electrons' coupling lay within 20% of the value that follows from measurements in five (listed by Devreese, arXiv:cond-mat/0004497) and was half of it in CuCl (whose measured phonon we took from memory), and holes, edges of d or f bands and compounds of Pb, Bi or Po weren't tested."}, "notes": ["Spin–orbit coupling is left out. Where an edge is made of the levels of Pb, other than s levels, it can change that carrier's mass severalfold, and the other values change with the mass.", "Masses are in electron masses, at the polar phonons' energy from each band edge, and α is the Fröhlich coupling. The model leaves out short-range forces, which can trap a carrier whatever its α.", "Here k is in the reciprocal vectors of the cell that is given.", "The remaining notes are on the crystal's structure and ground state.", "The gap in r²SCAN is typically 20 to 30% too narrow, by our tests.", "With spin–orbit coupling a gap in r²SCAN is usually too narrow, so it needn't be nearer the real one than the gap without."], "values": {"electron_frohlich_coupling": null, "electron_polaron_binding_meV": null, "electron_polaron_mass_m_e": null, "hole_frohlich_coupling": 4.01, "hole_polaron_binding_meV": 100, "hole_polaron_mass_m_e": null, "mean_longitudinal_polar_phonon_meV": 24}, "structure": {"cell": {"a": 19.495, "c": 6.202}, "sites": [["Na", "18c", 0.0207, 0.2365, 0], ["Pb", "9b", 0.2448, 0.7552, 0.1314], ["P", "3a", 0, 0, 0.7834], ["P", "9b", 0.1581, 0.8419, 0.4397], ["S", "3a", 0, 0, 0.4536], ["S", "9b", 0.0991, 0.9009, 0.3648], ["S", "9b", 0.169, 0.831, 0.7642], ["S", "9b", 0.2755, 0.7245, 0.5563], ["S", "18c", 0.0973, 0.3661, 0.3007]], "relaxed_in": "r²SCAN", "starting_structure": "a measured one from the Crystallography Open Database"}, "ground_state": {"method": "r²SCAN", "program": "dft", "energy_above_hull_meV_per_atom": 0, "magnetic_order": "none"}, "notes_on_the_results": {"notes": ["ε∞ is 5.10 and ε₀ is 13.7, and 1/ε∞ − 1/ε₀, as a mean over directions, is 0.122. The longitudinal polar modes that screen most lie between 11 and 70 meV. One mean stands for them only roughly.", "Electrons, at a point near k = (0, 1, 0.42): the conductivity mass is 1.8, and α uses ⟨√m⟩² = 2.2. Summed over the polar modes, α is 4.54, and with a mean phonon of 24 meV the length √(ħ/2mω) is 8.6 Å. The polaron is bound by 115 meV, and its mass is 5.7. The conductivity mass and the polaron's mass are unsure, since they depend on how the band is interpolated and averaged between the calculated directions. None of these numbers for the electrons counts as a value, since their band is so far from a parabola that the conductivity mass may be far too light, and since in r²SCAN another valley, or a flat stretch of the band, lies within 0.05 eV of their edge, and the model leaves that out. By another interpolation of the bands, summed over the whole zone with any other valleys, the conductivity mass is about 1.6 instead.", "Holes, at the zone-boundary point k = (0, 1, 0.5): the conductivity mass is 1.6, and α uses ⟨√m⟩² = 1.7, over 2 bands. Summed over the polar modes, α is 4.01, and with a mean phonon of 24 meV the length √(ħ/2mω) is 9.8 Å. The polaron is bound by 100 meV, and its mass is 5.4. With the band's anisotropy, the coupling adds to the polaron's mass, to first order, as α = 5.26 would in a round band. The bands' mixing, which is left out, would make the polaron heavier. By direction and band, the masses run from about 0.71 to 6.5 or more, so one mass stands for them only roughly. The band is no ellipsoid, and by a rough estimate its warping could change the polaron's mass by over a fifth. So the polaron's mass counts as no value.", "Each band within 0.12 eV of an edge is calculated out to 0.4 Å⁻¹ from it, and interpolated smoothly between the calculated directions. The conductivity mass is from the carriers' mean squared speed in those bands, by Boltzmann's weights. Their kT is set to two fifths of the phonons' energy, so that a parabolic band's current would be carried at that energy.", "For the coupling and the range of masses, a band is taken as a parabola in each direction, which understates α and the polaron's mass where it flattens further out. Where it doesn't reach the phonons' energy, the parabola is fitted where it comes nearest to that, and is rough. In the coupling, a split-off band counts by its Boltzmann factor at 300 K, or is left out if it's over 0.04 eV away and flat in some direction. A polaron's mass is the conductivity mass times the factor that Feynman's whole solution gives for the ellipsoid that best fits its band."]}, "run_times": {"this_property": ["r²SCAN DFPT Γ-point phonons, permittivity and Born charges with their ground state (29 atoms, 28 k-points, further k-points of its own for the field's response): 16 min on 4 vCPUs (Intel Xeon Platinum 8488C).", "r²SCAN single point with band energies, 3 runs (29 atoms, 16 k-points): from 18 s (bands at 12 k-points) to 37 s (bands at 70 k-points) on 16 vCPUs, summing to 89 s.", "r²SCAN single point with band energies, 3 runs (29 atoms, 16 k-points): from 14 s (bands at 1 k-point) to 19 s (bands at 4 k-points) on 4 vCPUs (AMD EPYC), summing to 48 s.", "Together these used 89 vCPU-minutes."]}}